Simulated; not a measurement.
{"formula": "Y2Au2Bi", "space_group": "P4/mbm", "property": "electric field gradients and quadrupole couplings", "method": {"name": "r²SCAN+rVV10", "program": "dft", "known_error": "These runs use's own PAW data, which differ from the ground state's."}, "notes": ["Spin–orbit coupling is left out, which can move the gradients at and beside Au and Bi. In our tests it moved some heavy elements' by next to nothing, and Bi's in Bi₂Se₃ by over half."], "caution": "Some of these results are doubtful; see the notes after them.", "values": {"sites": {"Y": {"Vzz_1e21_V_per_m2": -6.61, "asymmetry": 0.87}, "Au": {"Vzz_1e21_V_per_m2": 11.3, "asymmetry": 0.7, "isotope": "197Au", "quadrupole_coupling_size_MHz": 150, "highest_NQR_line_MHz": 80.8}, "Bi": {"Vzz_1e21_V_per_m2": -49.6, "asymmetry": 0.0, "Vzz_axis": "along c", "isotope": "209Bi", "quadrupole_coupling_size_MHz": 506, "highest_NQR_line_MHz": 84.3}}}, "structure": {"cell": {"a": 7.794, "c": 3.97}, "sites": [["Y", "4g", 0.1692, 0.6692, 0], ["Au", "4h", 0.374, 0.874, 0.5], ["Bi", "2b", 0, 0, 0.5]], "relaxed_in": "r²SCAN+rVV10", "starting_structure": "a calculated one from the Alexandria database"}, "ground_state": {"method": "r²SCAN+rVV10", "program": "dft", "energy_above_hull_meV_per_atom": 117, "magnetic_order": "none"}, "notes_on_the_results": {"notes": ["The gradients are for atoms at rest. Vzz is the tensor's principal value of largest size. A coupling is the size of eQVzz/h, for the isotope's tabulated quadrupole moment Q (Stone, IAEA, INDC(NDS)-0833, 2021, and for Bi arXiv:2503.19488).", "By Löwdin's projections in the DFT code, Bi's p orbital along the axis of Vzz holds 1.33 electrons, and the two across it 1.19 each on average. These counts move charge from anions to cations, so they compare only between sites with like neighbours, and to about 0.03 electron. In our tests an imbalance of under 0.2 electron followed the gradient poorly.", "The gradient at Au is less sure than the known error says. Those of linear gold(I) were 11 to 38% too small, and those of square-planar gold(III) up to 1.9 mm/s off, most of all where the measured one is near zero.", "At Y and Au, a coarser mesh of k-points may change the gradient by up to a quarter, or by 0.04 × 10²¹ V/m² where it is small.", "Where the asymmetry is near 1, Vzz's sign and axis say little."]}, "run_times": {"this_property": ["r²SCAN+rVV10 single point with electric field gradients (10 atoms, 1,664 k-points): 50 s on 4 vCPUs (Intel Xeon).", "r²SCAN+rVV10 single point with electric field gradients on a coarser k-mesh as a check (10 atoms, 704 k-points): 50 s on 4 vCPUs (Intel Xeon).", "r²SCAN+rVV10 single point (10 atoms, 400 k-points): 47 s on 4 vCPUs (Intel Xeon).", "Together these used 9.8 vCPU-minutes."]}}